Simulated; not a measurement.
{"formula": "Y2Ir4ZnSi3", "space_group": "P-4m2", "property": "Bader charges", "method": {"name": "r²SCAN, with Bader's analysis of the density", "program": "our DFT code", "known_error": "In our tests on over 100 crystals, our DFT code's and VASP's mean charges of an element differed by 0.01 e in the median, and by about 0.3 e at most, in perchlorates, where our DFT code's match a calculation with all the electrons."}, "notes": ["Sites are numbered by element in the order of the structure's list, and are given only where an element's atoms differ by 0.05 e or more.", "A Bader charge is not an oxidation state: in a salt it's usually smaller, and in an alloy it also counts how the atoms share the space.", "Our own script averages the atoms' charges, and gives any maximum of the density on a bond between two like atoms of a non-metal or metalloid to those atoms.", "Electrons between the atoms, as in an electride, count as an atom's unless the density has a maximum there.", "The values leave out spin–orbit coupling."], "structure": {"cell": {"a": 4.101, "c": 9.961}, "sites": [["Y", "2g", 0, 0.5, 0.2514], ["Ir", "1a", 0, 0, 0], ["Ir", "1b", 0.5, 0.5, 0], ["Ir", "2g", 0, 0.5, 0.637], ["Zn", "1c", 0.5, 0.5, 0.5], ["Si", "1d", 0, 0, 0.5], ["Si", "2g", 0, 0.5, 0.8719]], "relaxed_in": "r²SCAN", "starting_structure": "a calculated one from the Alexandria database"}, "values": {"mean_charges_e": {"Y": 1.84, "Ir": -1.81, "Zn": 0.35, "Si": 1.06}, "charges_of_unlike_sites_e": {"Ir1": -1.55, "Ir2": -1.57, "Ir3": -2.05, "Si1": 0.68, "Si2": 1.26}, "mean_basin_volumes_Å3": {"Y": 14.4, "Ir": 23.6, "Zn": 11.9, "Si": 10.8}}, "ground_state": {"method": "r²SCAN", "program": "our DFT code", "energy_above_hull_meV_per_atom": 13, "magnetic_order": "none"}, "run_times": {"this_property": ["Our DFT code, r²SCAN single point with Bader charges (10 atoms, 576 k-points): 38 s on 4 vCPUs (AMD EPYC)."]}}